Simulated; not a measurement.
{"formula": "K3SrAc2O6", "space_group": "C2/m", "property": "band gap", "method": {"name": "HSE06, without phonons or spin–orbit coupling", "program": "The DFT code, with its own PAW data", "known_error": "We have no test on such magnets, and in our tests on 44 magnetic insulators of 3d metals HSE06 missed the measured gap by 0.7 eV on average."}, "notes": ["HSE06 with spin–orbit coupling isn't set up here for magnets.", "Spin–orbit coupling, which is left out, may change this gap.", "The remaining notes are on the crystal's structure and ground state.", "r²SCAN can give a metal moments that are too large, or that the real one lacks, and can choose the wrong order."], "caution": "The crystal's structure or ground state is in some doubt; see the notes after the results.", "structure": {"cell": {"a": 6.501, "b": 11.49, "c": 6.598, "beta": 108.24}, "sites": [["K", "2a", 0, 0, 0], ["K", "4g", 0, 0.3396, 0], ["Sr", "2d", 0, 0.5, 0.5], ["Ac", "4h", 0, 0.1643, 0.5], ["O", "4i", 0.2268, 0, 0.7021], ["O", "8j", 0.2426, 0.3312, 0.703]], "relaxed_in": "r²SCAN", "starting_structure": "a calculated one from the Alexandria database"}, "values": {"band_gap_eV": 0.18, "gap_type": null, "least_direct_gap_eV": null, "band_gap_with_spin_orbit_eV": null, "sizes_of_the_largest_moments_within_atomic_spheres_μB": {"O": 0.39}}, "ground_state": {"method": "r²SCAN", "program": "dft", "energy_above_hull_meV_per_atom": 51, "band_gap_eV": 0.0, "band_gap_with_spin_orbit_eV": 0.0, "magnetic_order": "ferromagnetic", "kind_of_order_is_decided_in_this_method": false}, "notes_on_the_results": {"notes": ["By itself the majority spin has a gap of 4.89 eV, and the minority spin one of 0.18.", "The band edges were sought over the whole zone, but the least direct gap wasn't.", "HSE06's state is the lowest that the DFT code found in a search among other orbitals, spin states and valences, in the ground state's cell and magnetic order.", "It lies 0.9 meV per atom below the state that HSE06 reaches without a search, which has no gap.", "So the result hangs on a very small difference in energy.", "Atoms of O whose moments are alike in size in r²SCAN, at about 0.21 μB, have from 0.09 to 0.39 μB in it.", "Its electrons have less symmetry than the structure, which wasn't relaxed in that state.", "A distortion would probably widen the gap.", "The search can miss a lower state, and doesn't try orders of the charges or orbitals that need a larger cell.", "The gap is from a k-mesh of 64 points, and is 3% narrower on one of 216.", "The remaining notes are on the crystal's structure and ground state.", "The magnetic order is undecided, since the lowest states are too close to rank with confidence.", "The ground state's Fermi level lies about 0.2 eV below a gap of about 3.8 eV, with 1 hole between them for every 12 atoms. The crystal's carriers and moments are those of holes in its anions' p bands. A functional without exact exchange spreads such holes too far, and so can a hybrid on the same symmetric structure. A real crystal would probably trap them, on single anions or in bonds between two, and not be a magnetic metal."]}, "run_times": {"this_property": ["HSE06 single point (12 atoms, 4×4×4 k-mesh, spin-polarised): 33 s on 16 vCPUs (Intel Xeon).", "HSE06 search for a lower state of the electrons (12 atoms, 4×4×4 k-mesh, spin-polarised): 4.3 min on 16 vCPUs (Intel Xeon).", "HSE06 single point with a search for the band edges (12 atoms, 4×4×4 k-mesh, spin-polarised): 50 s on 16 vCPUs (Intel Xeon).", "HSE06 single point with a search for the band edges, on a denser k-mesh (12 atoms, 6×6×6 k-mesh, spin-polarised): 2.5 min on 16 vCPUs (Intel Xeon).", "Together these used 2.2 vCPU-hours."]}}